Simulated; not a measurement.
{"formula": "ScPdAgAl", "space_group": "F-43m", "property": "relaxed structure and formation energy", "method": {"name": "r²SCAN", "program": "dft", "known_error": "On alloys and other crystals with few anions or none in our tests, it missed measured formation enthalpies by 0.05 eV per atom and volumes by 1.5% on average. Its competing phases and elements may have used any of our builds. Put on one zero, their energies agreed within 0.13 meV per atom in nine of ten, but about one magnetic run in fifty ended in another state."}, "notes": ["A learned potential took the relaxation's first steps, and DFT finished it. No distortion of lower symmetry was looked for, except any that an order of spins or orbitals brings, so the crystal may be unstable against one.", "The hull is built from a list of measured and predicted phases of these elements, in the same method. Most of those were relaxed by a learned potential and then loosely by DFT, which in a few left the potential's cell as it was.", "In our tests the cohesive energies of 22 transition metals missed by 0.4 eV per atom on average, and a compound carries its elements' errors in proportion.", "The states at the Fermi level are averaged over about 0.1 eV.", "The formation energy is relative to hcp Sc (ferromagnetic in r²SCAN, unlike the real metal; the moments lower that metal by about 40 meV per Sc atom), fcc Pd (ferromagnetic in r²SCAN, unlike the real metal; the moments lower that metal by about 10 meV per Pd atom), fcc Ag and fcc Al.", "Our list of phases has no other structure of this formula, so none was compared."], "values": {"formation_energy_eV_per_atom": -0.627, "energy_above_hull_meV_per_atom": 49, "cohesive_energy_eV_per_atom": 4.27, "band_gap_eV": 0.0, "states_at_fermi_level_per_eV_per_atom": 0.5, "unenhanced_sommerfeld_coefficient_mJ_per_K2_per_mol_of_atoms": 1.17, "density_g_per_cm3": 7.09, "volume_Å3_per_atom": 16.77, "magnetic_order": "none", "dimensions_of_bonding": 3, "is_polar": false, "nearest_neighbours_Å": {"Ag–Al": 2.79, "Pd–Al": 2.79, "Sc–Pd": 2.79}, "neighbours": {"Sc": "4 Pd at 2.79 Å, 4 Ag at 2.79 Å and 6 Al at 3.22 Å", "Pd": "4 Sc at 2.79 Å, 4 Al at 2.79 Å and 6 Ag at 3.22 Å", "Ag": "4 Al at 2.79 Å, 4 Sc at 2.79 Å and 6 Pd at 3.22 Å", "Al": "4 Pd at 2.79 Å, 4 Ag at 2.79 Å and 6 Sc at 3.22 Å"}, "lowest_mixture_of_other_formulas": [{"formula": "ScPdAl", "space_group": "Pnma", "share_of_atoms": 0.562, "formation_energy_eV_per_atom": -0.893, "structure_is_by_analogy": true}, {"formula": "ScAg4", "space_group": "I4/m", "share_of_atoms": 0.312, "formation_energy_eV_per_atom": -0.187, "structure_is_from": "the Materials Project"}, {"formula": "PdAl", "space_group": "P2_13", "share_of_atoms": 0.125, "formation_energy_eV_per_atom": -0.926, "structure_is_from": "the Materials Project"}], "energy_above_that_mixture_meV_per_atom": 49}, "structure": {"cell": {"a": 6.45}, "sites": [["Sc", "4a", 0, 0, 0], ["Pd", "4c", 0.25, 0.25, 0.25], ["Ag", "4d", 0.75, 0.75, 0.75], ["Al", "4b", 0.5, 0.5, 0.5]], "relaxed_in": "r²SCAN", "before_relaxation": {"source": "a calculated one from the Open Quantum Materials Database", "space_group": "F-43m", "cell": {"a": 6.48}, "sites": [["Sc", "4a", 0, 0, 0], ["Pd", "4c", 0.25, 0.25, 0.25], ["Ag", "4d", 0.75, 0.75, 0.75], ["Al", "4b", 0.5, 0.5, 0.5]]}}, "notes_on_the_results": {"notes": ["No lower state came from starting with parallel or opposed spins."]}, "run_times": {"relaxation_and_ground_state": ["The learned potential PET-MAD, first guess at the structure, which DFT may not use (4 atoms): 12 s on 4 vCPUs (AMD EPYC).", "r²SCAN single point, 7 runs: from 5 s (4 atoms, 8×8×8 k-mesh, spin-polarised, light settings) to 17 s (8 atoms, 256 k-points, spin-polarised, light settings) on 4 vCPUs (AMD EPYC), summing to 64 s.", "r²SCAN relaxation, 2 runs (4 atoms, 4 steps): 7 s (8×8×8 k-mesh) and 21 s (15×15×15 k-mesh) on 4 vCPUs (AMD EPYC).", "r²SCAN single point with band energies (4 atoms, 9×9×9 k-mesh, bands at 132 k-points): 10 s on 4 vCPUs (AMD EPYC).", "Together these used 7.6 vCPU-minutes."]}}